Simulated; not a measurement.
{"formula": "Ra2CeNbO6", "space_group": "C2/m", "property": "band gap", "method": {"name": "HSE06, without phonons or spin–orbit coupling", "program": "dft", "known_error": "We have no test on such magnets, and in our tests on 44 magnetic insulators of 3d metals HSE06 missed the measured gap by 0.7 eV on average."}, "notes": ["Spin–orbit coupling, which is left out, splits a partly filled f shell, and may change this gap markedly.", "Coordinates of k are in the reciprocal axes of the conventional cell.", "The remaining notes are on the crystal's structure and ground state.", "Nearly all the compounds of Ra from which the hull is built are copies of like elements' compounds, so a missing competing phase is likelier than usual.", "r²SCAN+U can choose the wrong magnetic order, or give one to a crystal that really has none."], "caution": "The crystal's structure or ground state is in some doubt; see the notes after the results.", "values": {"band_gap_eV": 1.97, "gap_type": "direct", "valence_top_at": "zone-boundary point k = (1, 0, 0)", "conduction_bottom_at": "zone-boundary point k = (1, 0, 0)", "least_direct_gap_eV": 1.97, "band_gap_with_spin_orbit_eV": null, "sizes_of_the_largest_moments_within_atomic_spheres_μB": {"Ce": 0.93}}, "structure": {"cell": {"a": 10.666, "b": 6.156, "c": 6.177, "beta": 125.32}, "sites": [["Ra", "4i", 0.2496, 0, 0.7489], ["Ce", "2a", 0, 0, 0], ["Nb", "2d", 0, 0.5, 0.5], ["O", "4i", 0.2708, 0, 0.2389], ["O", "8j", 0.0164, 0.2699, 0.2876]], "relaxed_in": "r²SCAN+U (U = 1 eV on Ce)", "starting_structure": "a guess, made by putting other elements into another crystal's structure, with its cell estimated from like compounds, by learned potentials and a fit to DFT's volumes"}, "ground_state": {"method": "r²SCAN+U", "program": "dft", "energy_above_hull_meV_per_atom": 0, "band_gap_eV": 0.47, "band_gap_with_spin_orbit_eV": 0.43, "magnetic_order": "ferromagnetic", "kind_of_order_is_decided_in_this_method": false}, "notes_on_the_results": {"notes": ["Both edges belong to the majority spin.", "The valence bands are as high at a point near k = (1, 0.44, −0.5), to within 0.01 eV.", "HSE06 with spin–orbit coupling isn't set up here for magnets. The change that the coupling makes in r²SCAN+U would leave a gap of 1.93 eV, but what it does to this partly filled shell there needn't hold in HSE06.", "The remaining notes are on the crystal's structure and ground state.", "The magnetic order is undecided, since the lowest states are too close to rank with confidence."]}, "run_times": {"this_property": ["HSE06 single point with band energies (10 atoms, 48 k-points, bands at 7 k-points, spin-polarised): 7.2 min on 16 vCPUs (AMD EPYC)."]}}